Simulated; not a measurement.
{"formula": "BaVO3", "space_group": "Pm-3m", "property": "magnetic moments under pressure", "method": {"name": "r²SCAN+U (U = 1 eV on V), from cells of slightly less and more volume with the shape and atoms relaxed, at 0 K", "program": "dft", "known_error": "In our tests of r²SCAN on three strongly magnetic metals, the net moment's fall with pressure was within 12% of the measured one in two of them, but three times too small in YFe₂, and in 29 crystals whose d ln m/d ln V was 1 or more, another meta-GGA found no magnetic order in half, and typically differed by a factor of two in the rest."}, "notes": ["The remaining notes are on the crystal's structure and ground state.", "A real form can lie above another if it is made at high pressure or temperature. DFT can also misrank two forms, as r²SCAN puts rutile above anatase, and hcp Co above bcc.", "r²SCAN+U can choose the wrong magnetic order, or give one to a crystal that really has none.", "A U can give moments to a compound with one d electron that really has none, as it does the metal SrVO₃, and VO₂, whose ions really pair."], "caution": "The crystal's structure or ground state is in some doubt; see the notes after the results.", "values": {"log_moment_slope_with_log_volume": 1.06, "hydrostatic_bulk_modulus_GPa": 184}, "structure": {"cell": {"a": 3.939}, "sites": [["Ba", "1a", 0, 0, 0], ["V", "1b", 0.5, 0.5, 0.5], ["O", "3c", 0, 0.5, 0.5]], "relaxed_in": "r²SCAN+U (U = 1 eV on V)", "starting_structure": "a calculated one from the Materials Project"}, "ground_state": {"method": "r²SCAN+U", "program": "dft", "energy_above_hull_meV_per_atom": 94, "magnetic_order": "ferromagnetic"}, "notes_on_the_results": {"notes": ["With 2% less and more volume (steps of 0.02 in ln V), and the shape and atoms relaxed, in the same magnetic order, the pressure changes by +3.84 and −3.50 GPa, which is a bulk modulus of 184 GPa.", "The integral of the spin density's size, which is 0.29 μB per atom, changes by −2.05% when squeezed and by +2.18% when stretched, so d ln m/d ln V is 1.06. The net moment doesn't change.", "The remaining notes are on the crystal's structure and ground state.", "Another structure of this formula, one from the Materials Project in space group C2, lies 29 meV per atom below the crystal.", "The lowest calculated mixture of competing phases rests on the fitted energy of V, with which that metal's compounds are usually off by 0.1 eV for each of its atoms, and seldom by over 0.3. Alloys and other metal-rich compounds of V are left out in r²SCAN+U, and one of them might lower the mixture.", "The V ions lie on a symmetry axis and, by a rough count from the net moment, may have their d level partly filled, and no run started from a Jahn–Teller distortion that alternates from ion to ion. So r²SCAN+U could have missed a gap that needs such a distortion, or an order of the orbitals or charges.", "The crystal comes out as a metal with its U, which suits insulators: a U favours moments, and an order of charges or orbitals that would open a gap can be missed."]}, "run_times": {"this_property": ["r²SCAN+U relaxation in a fixed cell, 3 runs (5 atoms, 1,458 k-points, spin-polarised, 1 step): 12 to 13 s each on 4 vCPUs (AMD EPYC), summing to 38 s."]}}